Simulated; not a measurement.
{"formula": "AlF3", "space_group": "Cmmm", "property": "band gap", "method": {"name": "HSE06, without phonons or spin–orbit coupling, but for the values that name the coupling", "program": "dft"}, "notes": ["Coordinates of k are in the reciprocal axes of the conventional cell."], "values": {"band_gap_eV": 10.05, "gap_type": "indirect", "valence_top_at": "zone-boundary point k = (0, 1, 0.5)", "conduction_bottom_at": "Γ", "least_direct_gap_eV": 10.36, "least_direct_gap_at": "Γ", "band_gap_with_spin_orbit_eV": 10.05}, "measured": ["Measured on AlF3 (R-3c): band gap 11.0 eV (approximate value)."], "structure": {"cell": {"a": 5.273, "b": 10.473, "c": 3.597}, "sites": [["Al", "4i", 0, 0.1346, 0], ["F", "4e", 0.25, 0.25, 0], ["F", "4g", 0.2197, 0, 0], ["F", "4j", 0, 0.1383, 0.5]], "relaxed_in": "r²SCAN", "starting_structure": "a calculated one from the Materials Project"}, "ground_state": {"method": "r²SCAN", "program": "dft", "energy_above_hull_meV_per_atom": 50, "band_gap_eV": 8.65, "magnetic_order": "none"}, "notes_on_the_results": {"notes": ["Spin–orbit coupling doesn't change the gap in r²SCAN on this structure, and so is taken not to change HSE06's.", "The remaining notes are on the crystal's structure and ground state.", "The crystal's relaxation began in space group P-1 with 8 atoms in the primitive cell, and ended within 0.03 Å of the higher symmetry of space group Cmmm.", "The crystal lies 50 meV per atom above another structure of this formula, a measured one (COD 1000467) in space group R-3c."], "on_the_method": {"known_error": "In our tests on 19 halides to which it gave over 6 eV, HSE06 was 2 eV narrower than the measured gap on average."}}, "run_times": {"this_property": ["HSE06 single point with band energies (8 atoms, 60 k-points, bands at 4 k-points): 8 s on 16 vCPUs (AMD EPYC).", "r²SCAN+SOC single point with band energies (8 atoms, 96 k-points, with a search for the band edges over many further k-points): 6 s on 16 vCPUs (AMD EPYC).", "Together these used 3.7 vCPU-minutes.", "Of these, the runs added for a study of the band edges with spin–orbit coupling (methods run: r²SCAN+SOC) used 96 vCPU-seconds.", "A calculation may also rest on runs that weren't added for it."]}}